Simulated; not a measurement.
{"formula": "Al11O15N", "space_group": "P1", "property": "elastic stiffness", "method": {"name": "r²SCAN, from the stresses under strains of about 1% with the atoms relaxed, at 0 K", "program": "dft", "known_error": "In our tests of r²SCAN on semiconductors and insulators without moments, the bulk modulus was typically 6% from the measured one (167 crystals), and the shear modulus 4%, mostly too high (57)."}, "notes": ["The constants are the independent ones, in Voigt's notation, with x along a and y in the plane of a and b.", "The first three moduli are a polycrystal's, as Hill's means of Reuss's and Voigt's bounds, and they give the sound speeds and the Debye temperature. The hydrostatic bulk modulus is a single crystal's, in the limit of zero pressure. The minimum conductivity is Cahill's estimate of what vibrations alone would carry in the same solid fully disordered, at high temperature, and isn't the crystal's.", "An elastically stable crystal can still have unstable vibrations.", "The remaining notes are on the crystal's structure and ground state.", "The gap in r²SCAN is typically 20 to 30% too narrow, by our tests."], "values": {"bulk_modulus_GPa": 220, "shear_modulus_GPa": 128, "young_modulus_GPa": 322, "poisson_ratio": 0.26, "elastically_stable": true, "elastic_constants_GPa": {"C11": 415, "C12": 67.9, "C13": 170, "C22": 445, "C23": 163, "C33": 321, "C44": 177, "C55": 165, "C66": 85.0, "C14": -0.6, "C15": 20.9, "C16": 1.0, "C24": -0.8, "C25": -1.4, "C26": 0.1, "C34": 2.4, "C35": 16.4, "C36": -2.6, "C45": -1.2, "C46": 11.0, "C56": 1.2}, "density_g_per_cm3": 3.69, "hydrostatic_bulk_modulus_GPa": 219, "bulk_modulus_bounds_GPa": [219, 220], "shear_modulus_bounds_GPa": [119, 137], "universal_anisotropy_index": 0.77, "bulk_over_shear_modulus": 1.72, "young_moduli_along_x_y_z_GPa": [323, 360, 208], "linear_compressibilities_along_x_y_z_per_TPa": [1.54, 1.43, 1.59], "longitudinal_sound_speed_km_per_s": 10.3, "transverse_sound_speed_km_per_s": 5.89, "mean_sound_speed_km_per_s": 6.55, "debye_temperature_K": 931, "minimum_lattice_thermal_conductivity_W_per_m_K": 2.8}, "structure": {"cell": {"a": 5.58, "b": 5.642, "c": 7.872, "alpha": 89.85, "beta": 88.84, "gamma": 89.77}, "sites": [["Al", "1a", 0, 0, 0], ["Al", "1a", 0.0009, 0.4875, 0.0002], ["Al", "1a", 0.0145, 0.2455, 0.6168], ["Al", "1a", 0.0311, 0.7396, 0.3555], ["Al", "1a", 0.2668, 0.2421, 0.2382], ["Al", "1a", 0.2721, 0.7498, 0.7372], ["Al", "1a", 0.5007, 0.745, 0.1191], ["Al", "1a", 0.5196, 0.236, 0.8568], ["Al", "1a", 0.5343, 0.002, 0.4844], ["Al", "1a", 0.5328, 0.4884, 0.4743], ["Al", "1a", 0.7596, 0.7499, 0.738], ["O", "1a", 0.0163, 0.9745, 0.7453], ["O", "1a", 0.0171, 0.5157, 0.7461], ["O", "1a", 0.035, 0.4869, 0.2278], ["O", "1a", 0.0365, 0.9951, 0.2283], ["O", "1a", 0.242, 0.7405, 0.978], ["O", "1a", 0.2484, 0.2436, 0.9927], ["O", "1a", 0.2812, 0.2465, 0.4818], ["O", "1a", 0.283, 0.7342, 0.4968], ["O", "1a", 0.497, 0.4889, 0.245], ["O", "1a", 0.4975, 0.9958, 0.2508], ["O", "1a", 0.5161, 0.5079, 0.7297], ["O", "1a", 0.7531, 0.2488, 0.4987], ["O", "1a", 0.7619, 0.7383, 0.4896], ["O", "1a", 0.7754, 0.7425, 0.9853], ["O", "1a", 0.7877, 0.2458, 0.972], ["N", "1a", 0.5149, 0.9737, 0.727]], "relaxed_in": "r²SCAN", "starting_structure": "a calculated one from the Materials Project"}, "ground_state": {"method": "r²SCAN", "program": "dft", "energy_above_hull_meV_per_atom": 53, "magnetic_order": "none"}, "run_times": {"this_property": ["r²SCAN relaxation in a fixed cell for the elastic constants, 12 runs (27 atoms, 72 k-points, 4 steps): 34 s to 2.9 min each on 4 vCPUs, summing to 18 min."]}}